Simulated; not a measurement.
{"formula": "Ba4SrRu3O12", "space_group": "P6_3mc", "property": "electric field gradients and quadrupole couplings", "method": {"name": "r²SCAN", "program": "dft", "known_error": "In our tests on 74 crystals, none a known magnet or with a U, 83 quadrupole couplings lay typically 10% from the measured ones, but small ones can be far off, and in four salts with nearly degenerate d orbitals Fe's Mössbauer splittings were mostly 1.6 to 3 times too large."}, "notes": ["The gradients are for atoms at rest. Vzz is the tensor's principal value of largest size. A coupling is the size of eQVzz/h, for the isotope's tabulated quadrupole moment Q (Stone, IAEA, INDC(NDS)-0833, 2021). A site's number counts its element's sites in the structure's order.", "The gradients are those of the magnetic state, whose order, uneven filling of the orbitals or slight distortion can give a site a gradient or an asymmetry that the structure's symmetry forbids. Where it makes a site's atoms differ, the largest is given. An NQR line leaves out the hyperfine field of that order, which would split it.", "The remaining notes are on the crystal's structure and ground state.", "r²SCAN can choose the wrong magnetic order, or give one to a crystal that really has none."], "caution": "Some of these results are doubtful; see the notes after them.", "values": {"sites": {"Ba1": {"Vzz_1e21_V_per_m2": 2.75, "asymmetry": 0.0, "isotope": "137Ba", "quadrupole_coupling_size_MHz": 15.7, "highest_NQR_line_MHz": 7.83}, "Ba2": {"Vzz_1e21_V_per_m2": -0.66, "asymmetry": 0.0, "isotope": "137Ba", "quadrupole_coupling_size_MHz": 3.76, "highest_NQR_line_MHz": 1.88}, "Ba3": {"Vzz_1e21_V_per_m2": 7.43, "asymmetry": 0.0, "isotope": "137Ba", "quadrupole_coupling_size_MHz": 42.4, "highest_NQR_line_MHz": 21.2}, "Ba4": {"Vzz_1e21_V_per_m2": -0.44, "asymmetry": 0.0, "isotope": "137Ba", "quadrupole_coupling_size_MHz": 2.53, "highest_NQR_line_MHz": 1.26}, "Sr": {"Vzz_1e21_V_per_m2": -5.54, "asymmetry": 0.0, "isotope": "87Sr", "quadrupole_coupling_size_MHz": 40.8, "highest_NQR_line_MHz": 6.8}, "Ru1": {"Vzz_1e21_V_per_m2": -11.8, "asymmetry": 0.0, "isotope": "101Ru", "quadrupole_coupling_size_MHz": 131, "highest_NQR_line_MHz": 39.4}, "Ru2": {"Vzz_1e21_V_per_m2": -6.76, "asymmetry": 0.0, "isotope": "101Ru", "quadrupole_coupling_size_MHz": 75.2, "highest_NQR_line_MHz": 22.6}, "Ru3": {"Vzz_1e21_V_per_m2": -2.05, "asymmetry": 0.0, "isotope": "101Ru", "quadrupole_coupling_size_MHz": 22.8, "highest_NQR_line_MHz": 6.83}, "O1": {"Vzz_1e21_V_per_m2": 5.52, "asymmetry": 0.33, "Vzz_axis": "towards a neighbouring Ru", "isotope": "17O", "quadrupole_coupling_size_MHz": 3.42, "highest_NQR_line_MHz": 1.0}, "O2": {"Vzz_1e21_V_per_m2": -5.82, "asymmetry": 0.81, "Vzz_axis": "at right angles to c", "isotope": "17O", "quadrupole_coupling_size_MHz": 3.61, "highest_NQR_line_MHz": 0.984}, "O3": {"Vzz_1e21_V_per_m2": 8.79, "asymmetry": 0.22, "Vzz_axis": "towards a neighbouring Ru", "isotope": "17O", "quadrupole_coupling_size_MHz": 5.44, "highest_NQR_line_MHz": 1.62}, "O4": {"Vzz_1e21_V_per_m2": 7.36, "asymmetry": 0.04, "Vzz_axis": "towards a neighbouring Ru", "isotope": "17O", "quadrupole_coupling_size_MHz": 4.55, "highest_NQR_line_MHz": 1.37}}}, "structure": {"cell": {"a": 5.878, "c": 19.72}, "sites": [["Ba", "2a", 0, 0, 0], ["Ba", "2b", "1/3", "2/3", 0.1241], ["Ba", "2b", "1/3", "2/3", 0.3439], ["Ba", "2b", "1/3", "2/3", 0.738], ["Sr", "2b", "1/3", "2/3", 0.9311], ["Ru", "2a", 0, 0, 0.1725], ["Ru", "2a", 0, 0, 0.303], ["Ru", "2b", "1/3", "2/3", 0.5594], ["O", "6c", 0.1549, 0.8451, 0.855], ["O", "6c", 0.1555, 0.8445, 0.2352], ["O", "6c", 0.1662, 0.8338, 0.6195], ["O", "6c", 0.486, 0.514, 0.507]], "relaxed_in": "r²SCAN", "starting_structure": "a guess, made by putting other elements into another crystal's structure, and relaxing or resizing it with learned potentials"}, "ground_state": {"method": "r²SCAN", "program": "dft", "energy_above_hull_meV_per_atom": 5, "magnetic_order": "ferrimagnetic"}, "notes_on_the_results": {"notes": ["By Löwdin's projections, O2's p orbital along the axis of Vzz holds 1.73 electrons, and the two across it 1.60 each on average; O3's p orbital along the axis of Vzz holds 1.52 electrons, and the two across it 1.71 each on average; O4's p orbital along the axis of Vzz holds 1.49 electrons, and the two across it 1.69 each on average. These counts move charge from anions to cations, so they compare only between sites with like neighbours, and to about 0.03 electron. In our tests such counts followed large changes of a gradient, but not always those of about 10%.", "Where the asymmetry is near 1, Vzz's sign and axis say little.", "The remaining notes are on the crystal's structure and ground state.", "Without a U, the gap in r²SCAN of a compound with moments on an open d shell can be several times too narrow.", "The ground state leaves out spin–orbit coupling, which is strong on Ru, and can change or remove the moments, and with them the order and any gap."]}, "run_times": {"this_property": ["r²SCAN single point with electric field gradients (40 atoms, 96 k-points, spin-polarised): 96 s on 16 vCPUs (AMD EPYC).", "r²SCAN single point (40 atoms, 96 k-points, spin-polarised): 1.8 min on 16 vCPUs (AMD EPYC).", "Together these used 54 vCPU-minutes."]}}